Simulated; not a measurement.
{"formula": "Nb6Mo5Ir", "space_group": "Immm", "property": "relaxed structure and formation energy", "method": {"name": "r²SCAN", "program": "dft", "known_error": "On alloys and other crystals with few anions or none in our tests, it missed measured formation enthalpies by 0.05 eV per atom and volumes by 1.5% on average. Its competing phases and elements may have used any of our builds. Put on one zero, their energies agreed within 0.13 meV per atom in nine of ten, but about one magnetic run in fifty ended in another state."}, "notes": ["A learned potential took the relaxation's first steps, and DFT finished it. No distortion of lower symmetry was looked for, except any that an order of spins or orbitals brings, so the crystal may be unstable against one.", "The values with spin–orbit coupling rest on a further run, with no atom moved. All the others leave it out.", "The hull is built from a list of measured and predicted phases of these elements, in the same method. Most of those were relaxed by a learned potential and then loosely by DFT, which in a few left the potential's cell as it was.", "In our tests the cohesive energies of 22 transition metals missed by 0.4 eV per atom on average, and a compound carries its elements' errors in proportion.", "The states at the Fermi level are averaged over about 0.1 eV.", "A label such as Nb1 counts that element's sites, in the structure's order.", "The formation energy is relative to bcc Nb, bcc Mo and fcc Ir.", "Our list of phases has no other structure of this formula, so none was compared."], "values": {"formation_energy_eV_per_atom": -0.245, "energy_above_hull_meV_per_atom": 0, "cohesive_energy_eV_per_atom": 6.4, "band_gap_eV": 0.0, "states_at_fermi_level_per_eV_per_atom": 0.53, "unenhanced_sommerfeld_coefficient_mJ_per_K2_per_mol_of_atoms": 1.25, "density_g_per_cm3": 10.27, "volume_Å3_per_atom": 16.56, "magnetic_order": "none", "formation_energy_with_spin_orbit_eV_per_atom": -0.247, "band_gap_with_spin_orbit_eV": 0.0, "states_at_fermi_level_with_spin_orbit_per_eV_per_atom": 0.53, "dimensions_of_bonding": 3, "is_polar": false, "nearest_neighbours_Å": {"Nb–Mo": 2.77, "Nb–Ir": 2.79}, "neighbours": {"Nb1": "6 Mo at 2.77 Å, 2 Ir at 2.79 Å and 6 Nb (1 at 3.17, 4 at 3.22 and 1 at 3.25 Å)", "Nb2": "7 Mo at 2.77 to 2.80 Å, 1 Ir at 2.80 Å and 6 Nb at 3.19 to 3.23 Å", "Mo1": "8 Nb (4 at 2.77 and 4 at 2.79 Å), 2 Ir at 3.21 Å and 4 Mo at 3.22 Å", "Mo2": "8 Nb (6 at 2.77 and 2 at 2.78 Å) and 6 Mo (2 at 3.21, 2 at 3.22 and 2 at 3.23 Å)", "Mo3": "8 Nb (2 at 2.77, 4 at 2.79 and 2 at 2.80 Å), 2 Ir at 3.19 Å and 4 Mo (2 at 3.21 and 2 at 3.23 Å)", "Ir": "8 Nb (4 at 2.79 and 4 at 2.80 Å) and 6 Mo (4 at 3.19 and 2 at 3.21 Å)"}, "lowest_mixture_of_other_formulas": [{"formula": "Nb2Mo3", "space_group": "I4/mmm", "share_of_atoms": 0.417, "formation_energy_eV_per_atom": -0.128, "structure_is_by_analogy": true}, {"formula": "Nb3Ir", "space_group": "Pm-3n", "share_of_atoms": 0.333, "formation_energy_eV_per_atom": -0.487, "structure_is_from": "the Materials Project"}, {"formula": "NbMo2", "space_group": "I4/mmm", "share_of_atoms": 0.25, "formation_energy_eV_per_atom": -0.114, "structure_is_from": "OQMD"}], "energy_above_that_mixture_meV_per_atom": -1}, "structure": {"cell": {"a": 4.54, "b": 6.418, "c": 13.639}, "sites": [["Nb", "4g", 0, 0.247, 0], ["Nb", "8l", 0, 0.2514, 0.3326], ["Mo", "2b", 0, 0.5, 0.5], ["Mo", "4i", 0, 0, 0.1669], ["Mo", "4j", 0.5, 0, 0.3359], ["Ir", "2c", 0.5, 0.5, 0]], "relaxed_in": "r²SCAN", "before_relaxation": {"source": "a calculated one from the Alexandria database", "space_group": "Immm", "cell": {"a": 4.567, "b": 6.435, "c": 13.712}, "sites": [["Nb", "4g", 0, 0.2467, 0], ["Nb", "8l", 0, 0.2515, 0.3326], ["Mo", "2b", 0, 0.5, 0.5], ["Mo", "4i", 0, 0, 0.1671], ["Mo", "4j", 0.5, 0, 0.3357], ["Ir", "2c", 0.5, 0.5, 0]]}}, "notes_on_the_results": {"notes": ["The relaxed crystal is itself among the listed phases, one from Alexandria.", "No lower state came from starting with parallel or opposed spins."]}, "run_times": {"relaxation_and_ground_state": ["The learned potential PET-MAD, first guess at the structure, which DFT may not use (12 atoms): 12 s on 4 vCPUs (Intel Xeon).", "r²SCAN single point, 9 runs (12 atoms): from 12 s (160 k-points, light settings) to 29 s (160 k-points, spin-polarised, light settings) on 4 vCPUs (AMD EPYC), summing to 2.9 min.", "r²SCAN single point, 2 runs: 9 s (12 atoms, 480 k-points) and 17 s (24 atoms, 80 k-points, spin-polarised, light settings) on 16 vCPUs (AMD EPYC).", "r²SCAN relaxation, 2 runs (12 atoms): 10 s (192 k-points, 5 steps) and 17 s (480 k-points, 4 steps) on 16 vCPUs (AMD EPYC).", "r²SCAN single point with band energies (12 atoms, 240 k-points, bands at 193 k-points): 17 s on 16 vCPUs (AMD EPYC).", "r²SCAN single point with density of states (12 atoms, 135 k-points, 1,080-point k-mesh for the density of states): 12 s on 16 vCPUs (AMD EPYC).", "r²SCAN+SOC single point with density of states (12 atoms, 135 k-points, 1,080-point k-mesh for the density of states): 41 s on 16 vCPUs (AMD EPYC).", "Together these used 45 vCPU-minutes."]}}